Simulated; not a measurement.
{"formula": "Rb2SrThO4", "space_group": "P2/m", "property": "orbital make-up of the electronic states", "method": {"name": "r²SCAN, with Löwdin's projections of the states", "program": "our DFT code", "known_error": "In our tests on 61 crystals, our DFT code and VASP agreed within 0.05 eV on a centre and 1 point on a share nine times in ten, but another choice of orbitals often changes a share by 10 to 60% of itself, and typically moves a centre by 0.1 eV, or by 0.3 for an early metal's d and 0.7 for a metal's p."}, "notes": ["Our DFT code projects the states on free atoms' orbitals, made orthogonal by Löwdin's method, and our own script averages over energy, so counts and shares are approximate.", "A shell's centre is the mean energy of the middle 80% of its filled states, over all its element's atoms, and its marks are the means around their 10% and 90% points. Its count includes its share of the bonds, so a formally empty shell has one too.", "What a shell has below the lowest energy that is counted, as in the 2s bands of N, O and F, is left out, so its count can be short.", "Energies are from the valence-band top, and states are counted down to −12 eV, or −17 for Rb 4p. A shell may have gaps between its marks, so its centre is a mean and needn't be a level. Weight in a distant band can pull a mark far out, and the centre too.", "The shares of the highest filled and the lowest empty state are means over any states that are degenerate with them. Those within 0.3 eV can differ, since a flatter band nearby can outweigh that state.", "In reality the 5f states of Th are much changed by spin–orbit coupling and by correlation, which are left out, so their figures are only a rough guide.", "The empty d shell of Sr is projected on for the shares, and not for the counts.", "The d shells of Sr and Th are wide enough to take in part of the neighbours' states, so their weight in the filled states can be too high.", "The f shell of Th is empty in the free atom, so its count is mixed in from other states, and its weight in the filled states depends much on the projection.", "These states are calculated without spin–orbit coupling, which would split Rb 4p, Th 5f and Th 6d.", "The remaining notes are on the crystal's structure and ground state.", "The gap in r²SCAN is typically 20 to 30% too narrow, by our tests.", "With spin–orbit coupling a gap in r²SCAN is usually too narrow, so it needn't be nearer the real one than the gap without."], "caution": "Some of these results are doubtful; see the notes after them.", "structure": {"cell": {"a": 6.417, "b": 3.723, "c": 6.887, "beta": 108.28}, "sites": [["Rb", "1a", 0, 0, 0], ["Rb", "1e", 0.5, 0.5, 0], ["Sr", "1f", 0, 0.5, 0.5], ["Th", "1g", 0.5, 0, 0.5], ["O", "2m", 0.2577, 0, 0.6813], ["O", "2n", 0.2925, 0.5, 0.3164]], "relaxed_in": "r²SCAN", "starting_structure": "a calculated one from the Alexandria database"}, "values": {"filled_shells": {"Rb 4p": {"electrons_per_atom": 5.9, "centre_eV": -10.43, "lower_mark_eV": -11.1, "upper_mark_eV": -9.8}, "Th 6d": {"electrons_per_atom": 1.5, "centre_eV": -2.03, "lower_mark_eV": -2.7, "upper_mark_eV": -1.1}, "Th 5f": {"electrons_per_atom": 0.7, "centre_eV": -1.04, "lower_mark_eV": -2.0, "upper_mark_eV": -0.3}, "O 2p": {"electrons_per_atom": 5.0, "centre_eV": -1.3, "lower_mark_eV": -2.4, "upper_mark_eV": -0.4}}, "shares_within_0.3_eV_of_the_valence_band_top_percent": {"O 2p": 82, "Th 5f": 6, "Sr 4d": 3, "the rest": 9}, "shares_within_0.3_eV_of_the_conduction_band_bottom_percent": {"Th 6d": 16, "Sr 4d": 15, "O 2p": 5, "Th 5f": 1, "the rest": 63}, "shares_of_the_highest_filled_state_percent": {"O 2p": 86, "Th 5f": 4, "the rest": 9}, "shares_of_the_lowest_empty_state_percent": {"Sr 4d": 14, "Th 6d": 6, "O 2p": 4, "the rest": 76}}, "ground_state": {"method": "r²SCAN", "program": "our DFT code", "energy_above_hull_meV_per_atom": 0, "magnetic_order": "none"}, "notes_on_the_results": {"notes": ["The highest energy at which Rb 4p holds most of the states is −9.71 eV, and the next band begins 6.75 eV above that.", "The rest of the states lies in shells that aren't named, such as most elements' outer s, or in no orbital, as between the atoms. At the conduction-band bottom it is so large that the named shells are a poor description. Most metals' empty p shells aren't projected on, so their neighbours' counts and shares take in part of that weight."]}, "run_times": {"this_property": ["Our DFT code, r²SCAN single point with density of states, 2 runs (8 atoms, 112 k-points, 1,215-point k-mesh for the density of states): 22 s each on 16 vCPUs (Intel Xeon).", "Of these, the runs added for the analysis of the shells (methods run: r²SCAN) used 5.9 vCPU-minutes.", "Of these, the runs added for the analysis of the band edges (methods run: r²SCAN) used 5.9 vCPU-minutes.", "A calculation may also rest on runs that weren't added for it."]}}